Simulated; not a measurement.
{"formula": "C8H16Ag2N8Pt", "space_group": "P-1", "property": "electric field gradients and quadrupole couplings", "method": {"name": "r²SCAN+rVV10", "program": "dft", "known_error": "In our tests on 74 crystals, 83 quadrupole couplings of various elements lay typically 10% from the measured ones, and within 25% four times in five, though small ones can be far off."}, "notes": ["The gradients are for atoms at rest. Vzz is the tensor's principal value of largest size. A coupling is the size of eQVzz/h, for the isotope's tabulated quadrupole moment Q (Stone, IAEA, INDC(NDS)-0833, 2021). A site's number counts its element's sites in the structure's order.", "Spin–orbit coupling is left out, which can move the gradients at and beside Pt. In our tests it moved some heavy elements' by next to nothing, and Bi's in Bi₂Se₃ by over half.", "Our tests had no ²H, and no ¹⁴N in a molecule. Where water or a CH₃, NH₃ or NH₄ group turns, a measured coupling is an average, and can be far smaller.", "The remaining notes are on the crystal's structure and ground state.", "In a crystal of molecules, the gap in r²SCAN+rVV10 was typically 35 to 45% narrower than by G₀W₀ in our tests.", "With spin–orbit coupling a gap in r²SCAN+rVV10 is usually too narrow, so it needn't be nearer the real one than the gap without."], "caution": "Some of these results are doubtful; see the notes after them.", "values": {"sites": {"Ag1": {"Vzz_1e21_V_per_m2": -30.8, "asymmetry": 0.19}, "Ag2": {"Vzz_1e21_V_per_m2": -35.4, "asymmetry": 0.17}, "Pt": {"Vzz_1e21_V_per_m2": null}, "C1": {"Vzz_1e21_V_per_m2": -6.29, "asymmetry": 0.03}, "C2": {"Vzz_1e21_V_per_m2": -6.04, "asymmetry": 0.02}, "C3": {"Vzz_1e21_V_per_m2": 2.98, "asymmetry": 0.22}, "C4": {"Vzz_1e21_V_per_m2": 3.26, "asymmetry": 0.29}, "N1": {"Vzz_1e21_V_per_m2": -8.66, "asymmetry": 0.02, "Vzz_axis": "towards a neighbouring C", "isotope": "14N", "quadrupole_coupling_size_MHz": 4.28, "highest_NQR_line_MHz": 3.24}, "N2": {"Vzz_1e21_V_per_m2": -8.38, "asymmetry": 0.04, "Vzz_axis": "towards a neighbouring C", "isotope": "14N", "quadrupole_coupling_size_MHz": 4.14, "highest_NQR_line_MHz": 3.15}, "N3": {"Vzz_1e21_V_per_m2": 3.12, "asymmetry": 0.85, "Vzz_axis": "towards a neighbouring C", "isotope": "14N", "quadrupole_coupling_size_MHz": 1.54, "highest_NQR_line_MHz": 1.49}, "N4": {"Vzz_1e21_V_per_m2": -2.97, "asymmetry": 0.91, "Vzz_axis": "at 62° to the line to its nearest atom, an H", "isotope": "14N", "quadrupole_coupling_size_MHz": 1.47, "highest_NQR_line_MHz": 1.43}, "H1": {"Vzz_1e21_V_per_m2": 2.67, "asymmetry": 0.05, "isotope": "2H", "quadrupole_coupling_size_MHz": 0.185, "highest_NQR_line_MHz": 0.141}, "H2": {"Vzz_1e21_V_per_m2": 3.17, "asymmetry": 0.03, "isotope": "2H", "quadrupole_coupling_size_MHz": 0.219, "highest_NQR_line_MHz": 0.166}, "H3": {"Vzz_1e21_V_per_m2": 3.29, "asymmetry": 0.05, "isotope": "2H", "quadrupole_coupling_size_MHz": 0.228, "highest_NQR_line_MHz": 0.174}, "H4": {"Vzz_1e21_V_per_m2": 2.65, "asymmetry": 0.07, "isotope": "2H", "quadrupole_coupling_size_MHz": 0.183, "highest_NQR_line_MHz": 0.14}, "H5": {"Vzz_1e21_V_per_m2": 2.75, "asymmetry": 0.04, "isotope": "2H", "quadrupole_coupling_size_MHz": 0.19, "highest_NQR_line_MHz": 0.144}, "H6": {"Vzz_1e21_V_per_m2": 3.19, "asymmetry": 0.07, "isotope": "2H", "quadrupole_coupling_size_MHz": 0.22, "highest_NQR_line_MHz": 0.169}, "H7": {"Vzz_1e21_V_per_m2": 2.7, "asymmetry": 0.05, "isotope": "2H", "quadrupole_coupling_size_MHz": 0.186, "highest_NQR_line_MHz": 0.142}, "H8": {"Vzz_1e21_V_per_m2": 2.76, "asymmetry": 0.07, "isotope": "2H", "quadrupole_coupling_size_MHz": 0.19, "highest_NQR_line_MHz": 0.146}}}, "structure": {"cell": {"a": 6.264, "b": 6.914, "c": 8.803, "alpha": 88.63, "beta": 78.92, "gamma": 73.83}, "sites": [["Ag", "1a", 0, 0, 0], ["Ag", "1g", 0, 0.5, 0.5], ["Pt", "1d", 0.5, 0, 0], ["C", "2i", 0.093, 0.7192, 0.0879], ["C", "2i", 0.1599, 0.6632, 0.6053], ["C", "2i", 0.345, 0.9906, 0.3304], ["C", "2i", 0.4549, 0.1937, 0.7051], ["N", "2i", 0.1609, 0.561, 0.1375], ["N", "2i", 0.2503, 0.7506, 0.6709], ["N", "2i", 0.3864, 0.1414, 0.2142], ["N", "2i", 0.4274, 0.2543, 0.8705], ["H", "2i", 0.1883, 0.9564, 0.3203], ["H", "2i", 0.2471, 0.2619, 0.2166], ["H", "2i", 0.2687, 0.3468, 0.9095], ["H", "2i", 0.2996, 0.1583, 0.6924], ["H", "2i", 0.3242, 0.0503, 0.4476], ["H", "2i", 0.4616, 0.6648, 0.1204], ["H", "2i", 0.4775, 0.3169, 0.6301], ["H", "2i", 0.5118, 0.1969, 0.2411]], "relaxed_in": "r²SCAN+rVV10", "starting_structure": "a measured one from the Crystallography Open Database"}, "ground_state": {"method": "r²SCAN+rVV10", "program": "dft", "energy_above_hull_meV_per_atom": 204, "magnetic_order": "none"}, "notes_on_the_results": {"notes": ["In 10²¹ V/m², Vzz comes out as +17.6 (asymmetry 0.44) at Pt. That isn't given as a value, since it's what is left of large parts that cancel, on which our codes have disagreed.", "By Löwdin's projections, N1's p orbital along the axis of Vzz holds 1.50 electrons, and the two across it 1.17 each on average; N2's p orbital along the axis of Vzz holds 1.49 electrons, and the two across it 1.16 each on average; N3's p orbital along the axis of Vzz holds 1.24 electrons, and the two across it 1.45 each on average. These counts move charge from anions to cations, so they compare only between sites with like neighbours, and to about 0.03 electron. In our tests such counts followed large changes of a gradient, but not always those of about 10%.", "Where the asymmetry is near 1, Vzz's sign and axis say little."]}, "run_times": {"this_property": ["r²SCAN+rVV10 single point with electric field gradients (35 atoms, 120 k-points): 17 s on 16 vCPUs (AMD EPYC).", "r²SCAN+rVV10 single point (35 atoms, 120 k-points): 25 s on 16 vCPUs (AMD EPYC).", "Together these used 11 vCPU-minutes."]}}